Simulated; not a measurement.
{"formula": "ZnO2", "space_group": "Pa-3", "property": "point defect", "of": {"defect": "S on O's site"}, "method": {"name": "r²SCAN supercell at one k-point, searched from several starting structures in PBEsol, corrected for its size, and set against HSE06's band edges", "program": "VASP 6.6.1, with our DFT code for the band edges and the permittivity, and pydefect 0.10.1 for the correction", "known_error": "This sort of defect wasn't checked systematically, but donors' levels deeper than 0.1 eV were 0.4 eV from measured ones on average, and anion vacancies' 0.6 eV; formation energies were 0.5 eV off for Schottky and Frenkel pairs, nearly all in halides, and a like calculation of neutral oxygen vacancies was 0.8 eV off."}, "notes": ["An electron that might trap itself beside it wasn't sought. Only the nearest neighbours are listed, so longer bonds may be left out.", "The remaining notes are on the crystal's structure and ground state.", "The gap in r²SCAN is typically 20 to 30% too narrow, by our tests."], "caution": "Some of these results are doubtful; see the notes after them.", "structure": {"cell": {"a": 4.873}, "sites": [["Zn", "4a", 0, 0, 0], ["O", "8c", 0.4122, 0.4122, 0.4122]], "relaxed_in": "r²SCAN", "starting_structure": "a calculated one from the Materials Project"}, "values": {"stable_charges": null, "transition_levels": null, "formation_energy_with_fermi_level_at_valence_band_top_eV": null, "formation_energy_with_fermi_level_in_mid_gap_eV": null}, "ground_state": {"method": "r²SCAN", "program": "our DFT code", "energy_above_hull_meV_per_atom": 213, "magnetic_order": "none"}, "notes_on_the_results": {"notes": ["Charges from +4 to −4 were calculated, in a supercell of 96 atoms whose images lie 9.7 Å apart. There, at one mean-value k-point, away from Γ, VASP relaxed 27 defect structures with PBEsol, and then, with r²SCAN, the best at each charge that the defect held. A relaxation stops, often at its first step in the second functional, once it is predicted to gain under 4 meV more in the first or 8 meV in the second, and that gain is counted. One that runs out of steps may have up to 50 meV left. The size correction (after Kumagai and Oba) uses a static permittivity of 9.9.", "The band edges are HSE06's, by our DFT code, 4.5 eV apart. Aligned by the mean electrostatic potential, HSE06's valence-band top lies 0.97 eV below r²SCAN's, and its conduction-band bottom 0.65 eV above r²SCAN's, whose gap is 2.86 eV with the supercell's settings. Unless it is said below, a deep level stays put while those edges move, so its depth changes by that edge's shift.", "The defect's levels aren't settled, since the search for a trapped hole found only one that has at most a quarter of its orbital on any one atom, and whose depth this method can't give. Such a carrier can still be a small polaron that one atom shares with its neighbours. By r²SCAN or r²SCAN+rVV10, with the self-interaction taken out, most that we examined had over two thirds of their orbital on seven atoms.", "What follows is what came out all the same, and none of it is settled. As the Fermi level rises through the gap, the defect's charge goes from 0 to −1, then −2, then −3, then −4. (0/−1) lies 1.70 eV above the valence-band top and 2.77 eV below the conduction-band bottom. (−1/−2) lies 2.18 eV above the valence-band top and 2.29 eV below the conduction-band bottom. (−2/−3) lies 2.43 eV above the valence-band top and 2.04 eV below the conduction-band bottom. (−3/−4) lies 2.83 eV above the valence-band top and 1.64 eV below the conduction-band bottom.", "At a charge of 0, it has 1 O at 1.65 Å, where O had 1 O at 1.48 Å. At a charge of −1, with one unpaired electron and 91% of the atoms' spin on two O, it has 1 O at 1.65 Å, where O had 1 O at 1.48 Å. At a charge of −2, it has 1 O at 1.65 Å, where O had 1 O at 1.48 Å. At a charge of −3, with one unpaired electron and 92% of the atoms' spin on two O, it has 1 O at 1.65 Å, where O had 1 O at 1.48 Å. At a charge of −4, it has 1 O at 1.65 Å, where O had 1 O at 1.48 Å.", "Formation energy, not settled: 6.62 eV with the Fermi level in mid-gap (7.22 eV at the valence-band top and −1.53 eV at the conduction-band bottom), with chemical potentials, counted from the elements at 0 K, of −6.12 eV for S and 0.00 eV for O, in equilibrium with solid ZnO from the Materials Project and solid ZnSO₄ from the Materials Project. By these energies the crystal can't form from O₂ at 1000 K and 1 bar (−1.10 eV for O), so, of the growths that its competing phases allow, the one that needs the least of that gas is taken, whether or not it is the best. Where the energy is below zero, the defect would form until it had moved the Fermi level. These energies put the crystal 204 meV per atom above its competing phases of other formulas, so it is taken as level with them, which narrows the chemical potentials' range or fixes them.", "At a charge of −1 the defect can capture an electron from the conduction-band bottom, which frees 2.29 eV. Its luminescence isn't settled, since its levels aren't, so these numbers are only for information. The atoms then move, by 2.6 amu^½ Å in mass-weighted distance, and give 1.34 eV to phonons, so the emission peaks at 0.95 eV. Of that relaxation, 0.28 eV is the correction for the cell's size, mostly for the ions' polarisation beyond it. The motion and its forces are only those within the cell. By the forces that set off that motion, the phonons' mean energy is 54 meV, and so the Huang–Rhys factor is 25. That makes the band 0.64 eV wide at half its height in the cold, and 0.72 eV at 300 K. The two states' parabolas cross 0.17 eV up, which is the classical barrier to capture without light. Any error in HSE06's gap passes into these energies.", "These further numbers aren't settled. At a charge of +1 the search for a trapped hole found one that is bound by 0.32 eV, but only 20% of it lies on its leading atom. The distortion that traps the hole costs 0.50 eV, so that its light would peak at 3.65 eV.", "The remaining notes are on the crystal's structure and ground state.", "Learned potentials relaxed some other structures of this formula and put them higher, and DFT didn't calculate them, so one may still be lower."]}, "run_times": {"this_property": ["Our DFT code, r²SCAN single point (12 atoms, 5×5×5 k-mesh): 4 s on 4 vCPUs (AMD EPYC).", "Our DFT code, HSE06 single point with band energies, 2 runs (12 atoms, 5×5×5 k-mesh): 24 s (bands at 1 k-point) and 27 s (bands at 2 k-points) on 16 vCPUs.", "Our DFT code, r²SCAN single point with band energies (12 atoms, 250 k-points, bands at 4 k-points): 5 s on 4 vCPUs (AMD EPYC).", "Our DFT code, r²SCAN DFPT Γ-point phonons, permittivity and Born charges with their ground state (12 atoms, 5×5×5 k-mesh, further k-points of its own for the field's response): 15 s on 16 vCPUs (AMD EPYC).", "pydefect, finite-size charge corrections, 44 runs: 2 to 10 s each on 4 vCPUs (AMD EPYC), summing to 2.8 min.", "Its runs, timed or not, include those on the perfect crystal, and any on an element, but not those behind its hull of competing phases."]}}